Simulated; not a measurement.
{"formula": "C5H3ClCuN2O2", "space_group": "Pbcm", "property": "one free layer's structure and bands, and the energy to peel it off the crystal", "method": {"name": "r²SCAN+rVV10, with HSE06 for the gap that is marked so", "program": "dft", "known_error": "Layers with moments or a Hubbard U are all but untested against measurement, and in our tests of r²SCAN+rVV10 on others its exfoliation energies lay within the wide scatter of measurements for three crystals and 35% under the one measurement for a fourth, the gaps of 11 monolayers were on average a fifth narrower than tunnelling spectra give on a substrate (which itself narrows them), and the ionisation energies of three dichalcogenides were within 0.15 eV of the usual values on a substrate, so that with the narrow gaps their affinities came out 0.4 to 0.6 eV too large, while wide-gap BN's ionisation energy was 1.5 eV too small. Those tests were all without HSE06."}, "notes": ["Energies are for each Å² that the layer has in the crystal.", "X lies along the layer's a, and Y along its b.", "The layer's values leave out spin–orbit coupling.", "The free layer keeps the order of spins that it has within the crystal, and no other was tried.", "The shortest contact between the crystal's layers is H–Cl.", "The layer was relaxed with about 14 Å of vacuum between its images, keeping its symmetry, and wasn't tested for distortions or unstable vibrations. Its cell is converged to about 0.3% by its stress, with any steps made between relaxations in fixed cells.", "The space group and the ground state are the bulk crystal's, as are the sizes of the errors in the later notes, though their warnings about the method hold for the layer too.", "The remaining notes are on the crystal's structure and ground state.", "r²SCAN binds monovalent Cu in oxides too weakly against divalent Cu and the metal, by about 0.1 eV for each Cu atom in our test against measurement. So it makes Cu₂O unstable against CuO and Cu, though the real one is stable. r²SCAN binds monovalent Cu in halides too weakly against divalent Cu and the metal, by 0.3 to 0.5 eV for each Cu atom in our tests against measurement. So it makes the real CuCl, CuBr and CuI unstable, and halides with less Cu too stable.", "Without a U, the gap in r²SCAN+rVV10 of a compound with moments on an open d shell can be several times too narrow.", "r²SCAN+rVV10 can choose the wrong magnetic order, or give one to a crystal that really has none."], "caution": "Some of these results are doubtful; see the notes after them.", "values": {"exfoliation_energy_meV_per_Å2": 27.6, "exfoliation_energy_meV_per_atom": 49, "layer_band_gap_eV": 0.57, "layer_gap_is_direct": null, "layer_least_direct_gap_eV": 0.66, "layer_least_direct_gap_at": "Γ", "layer_band_gap_hse06_eV": 2.79, "layer_ionisation_energy_eV": 4.27, "layer_electron_affinity_eV": 3.7, "layer_magnetic_order": "antiferromagnetic", "layer_thickness_between_outermost_nuclei_Å": 8.02, "layer_strain_when_freed_percent": {"least": -5.2, "greatest": 2.2}, "layer_spacing_in_the_crystal_Å": 6.42, "shortest_contact_between_layers_Å": 2.68}, "structure": {"free_layer": {"layer_group_in_its_standard_setting": "pbma", "cell": {"a": 8.848, "b": 10.792, "gamma": 90.0}, "columns": ["element", "x", "y", "height_Å", "moment_within_its_sphere_μB"], "atoms": [["Cu", 0.0, 0.0, 0.0, 0.63], ["Cu", 0.0, 0.5, 0.0, -0.63], ["Cu", 0.5, 0.0, 0.0, 0.63], ["Cu", 0.5, 0.5, 0.0, -0.63], ["C", 0.6316, 0.25, -3.002, 0.0], ["C", 0.8684, 0.75, -3.002, 0.0], ["C", 0.6042, 0.1404, -2.328, 0.0], ["C", 0.6042, 0.3596, -2.328, 0.0], ["C", 0.8958, 0.6404, -2.328, 0.0], ["C", 0.8958, 0.8596, -2.328, 0.0], ["C", 0.5448, 0.75, -0.896, 0.0], ["C", 0.9552, 0.25, -0.896, 0.0], ["C", 0.5255, 0.25, -0.49, 0.0], ["C", 0.9745, 0.75, -0.49, 0.0], ["C", 0.0255, 0.25, 0.49, 0.0], ["C", 0.4745, 0.75, 0.49, 0.0], ["C", 0.0448, 0.75, 0.896, 0.0], ["C", 0.4552, 0.25, 0.896, 0.0], ["C", 0.1042, 0.1404, 2.328, 0.0], ["C", 0.1042, 0.3596, 2.328, 0.0], ["C", 0.3958, 0.6404, 2.328, 0.0], ["C", 0.3958, 0.8596, 2.328, 0.0], ["C", 0.1316, 0.25, 3.002, 0.0], ["C", 0.3684, 0.75, 3.002, 0.0], ["O", 0.5719, 0.6456, -1.386, -0.02], ["O", 0.5719, 0.8544, -1.386, 0.02], ["O", 0.9281, 0.1456, -1.386, 0.02], ["O", 0.9281, 0.3544, -1.386, -0.02], ["O", 0.0719, 0.6456, 1.386, -0.02], ["O", 0.0719, 0.8544, 1.386, 0.02], ["O", 0.4281, 0.1456, 1.386, 0.02], ["O", 0.4281, 0.3544, 1.386, -0.02], ["N", 0.5516, 0.1419, -1.078, 0.04], ["N", 0.5516, 0.3581, -1.078, -0.04], ["N", 0.9484, 0.6419, -1.078, -0.04], ["N", 0.9484, 0.8581, -1.078, 0.04], ["N", 0.0516, 0.1419, 1.078, 0.04], ["N", 0.0516, 0.3581, 1.078, -0.04], ["N", 0.4484, 0.6419, 1.078, -0.04], ["N", 0.4484, 0.8581, 1.078, 0.04], ["H", 0.6752, 0.25, -4.01, 0.0], ["H", 0.8248, 0.75, -4.01, 0.0], ["H", 0.6214, 0.0496, -2.761, 0.0], ["H", 0.6214, 0.4504, -2.761, 0.0], ["H", 0.8786, 0.5496, -2.761, 0.0], ["H", 0.8786, 0.9504, -2.761, 0.0], ["H", 0.1214, 0.0496, 2.761, 0.0], ["H", 0.1214, 0.4504, 2.761, 0.0], ["H", 0.3786, 0.5496, 2.761, 0.0], ["H", 0.3786, 0.9504, 2.761, 0.0], ["H", 0.1752, 0.25, 4.01, 0.0], ["H", 0.3248, 0.75, 4.01, 0.0], ["Cl", 0.25, 0.0, -1.119, 0.1], ["Cl", 0.25, 0.5, -1.119, -0.1], ["Cl", 0.75, 0.0, 1.119, 0.1], ["Cl", 0.75, 0.5, 1.119, -0.1]], "relaxed_in": "r²SCAN+rVV10"}, "bulk_crystal": {"cell": {"a": 6.418, "b": 9.335, "c": 10.562}, "sites": [["Cu", "4a", 0, 0, 0], ["C", "4d", 0.0931, 0.029, 0.25], ["C", "4d", 0.1173, 0.4588, 0.25], ["C", "4d", 0.4676, 0.1525, 0.25], ["C", "8e", 0.3682, 0.1188, 0.1376], ["O", "8e", 0.196, 0.0669, 0.6436], ["N", "8e", 0.1802, 0.0573, 0.139], ["H", "4d", 0.381, 0.7033, 0.25], ["H", "8e", 0.4389, 0.1395, 0.0462], ["Cl", "4c", 0.8166, 0.25, 0]], "relaxed_in": "r²SCAN+rVV10", "starting_structure": "a measured one from the Crystallography Open Database"}}, "ground_state": {"method": "r²SCAN+rVV10", "program": "dft", "energy_above_hull_meV_per_atom": 200, "magnetic_order": "antiferromagnetic"}, "notes_on_the_results": {"notes": ["The layer's gap comes out indirect, with its valence top at Γ and its conduction bottom at Y, but by under 0.1 eV, too little for the method to settle.", "In HSE06, by the DFT code, at the same positions and without spin–orbit coupling, the layer's gap is 2.79 eV. The crystal's gap in HSE06 is 2.94 eV."]}, "run_times": {"this_property": ["r²SCAN+rVV10 single point, 5 runs (56 atoms, spin-polarised): from 46 s (12 k-points, cell with vacuum) to 68 s (72 k-points) on 16 vCPUs (AMD EPYC), summing to 4.4 min.", "r²SCAN+rVV10 relaxation in a fixed cell, 8 runs (56 atoms, 12 k-points, spin-polarised, cell with vacuum): from 58 s (5 steps) to 1.9 min (8 steps) on 16 vCPUs (AMD EPYC), summing to 10 min.", "r²SCAN+rVV10 single point with band energies, 2 runs (56 atoms, 12 k-points, spin-polarised, cell with vacuum): 2.1 min (bands at 32 k-points) and 3.1 min (bands at 49 k-points) on 16 vCPUs (AMD EPYC).", "HSE06 single point with band energies, 2 runs (56 atoms, spin-polarised): 67 s (18 k-points, bands at 1 k-point) and 2.1 min (4 k-points, bands at 2 k-points, cell with vacuum) on 32 vCPUs (AMD EPYC).", "Together these used 6.9 vCPU-hours."]}}